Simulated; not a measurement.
{"formula": "MgSiAs2", "space_group": "I-42d", "property": "Seebeck coefficient against doping and temperature", "of": {"carriers": "electrons"}, "method": {"name": "Boltzmann equation at a constant relaxation time, on r²SCAN's bands with spin–orbit coupling", "program": "The DFT code and BoltzTraP2 26.3.1", "known_error": "In our only tests with gaps over 1 eV in r²SCAN, on three oxides and TiCoSb, whose gaps reach 2.2 eV, it fell short of all 14 measured coefficients, typically by a third."}, "notes": ["BoltzTraP2 interpolated the bands from 192 k-points that symmetry leaves distinct, and misses further points near the edges by about 1 meV.", "Each mass is that of one parabolic band with as many electrons and the same conductivity or Seebeck coefficient.", "The values without an axis are for grains of all orientations side by side.", "While one sign of carrier conducts, the coefficient depends on how the relaxation time changes with energy, and not on its length. The second set of values has scattering in proportion to the density of states, which in doped crystals missed measurements by more, nearly always falling short, and sometimes had the wrong sign.", "Doping only moves the Fermi level in the static crystal's bands, which is crude at 10²¹ per cm³. Phonon drag and polarons are left out, and whether the crystal can be so doped or so heated isn't calculated.", "The remaining notes are on the crystal's structure and ground state.", "The gap in r²SCAN is typically 20 to 30% too narrow, by our tests."], "caution": "Some of these results are doubtful; see the notes after them.", "values": {"net_doping_per_cm3": [1e+18, 1e+19, 1e+20, 1e+21], "seebeck_coefficient_microvolt_per_K": {"300 K": [-360, -175, -61, null], "600 K": [-464, -273, -135, -68], "900 K": [-552, -358, -199, -100]}, "seebeck_coefficient_with_scattering_by_density_of_states_microvolt_per_K": {"300 K": [-310, -133, -16, null], "600 K": [-397, -205, -46, -9], "900 K": [-452, -257, -84, -12]}, "seebeck_coefficient_by_axis_microvolt_per_K": {"a": {"300 K": [-359, -174, -58, null], "600 K": [-460, -269, -129, -66], "900 K": [-544, -351, -192, -100]}, "c": {"300 K": [-363, -178, -66, null], "600 K": [-473, -281, -146, -71], "900 K": [-566, -373, -212, -100]}}, "conductivity_over_relaxation_time_1e18_per_ohm_m_s": {"300 K": [0.078, 0.77, 7.0, null], "600 K": [0.075, 0.74, 7.0, 56], "900 K": [0.071, 0.7, 6.7, 54]}, "conductivity_over_relaxation_time_by_axis_1e18_per_ohm_m_s": {"a": {"300 K": [0.082, 0.81, 7.2, null], "600 K": [0.078, 0.77, 7.0, 52], "900 K": [0.072, 0.71, 6.6, 50]}, "c": {"300 K": [0.069, 0.69, 6.7, null], "600 K": [0.068, 0.68, 6.9, 66], "900 K": [0.069, 0.69, 6.9, 62]}}, "undoped_seebeck_coefficient_microvolt_per_K": {"900 K": -295}, "undoped_seebeck_coefficient_with_scattering_by_density_of_states_microvolt_per_K": {"900 K": -632}, "undoped_seebeck_coefficient_by_axis_microvolt_per_K": {"a": {"900 K": -316}, "c": {"900 K": -254}}, "undoped_conductivity_over_relaxation_time_1e18_per_ohm_m_s": {"900 K": 0.00046}, "undoped_conductivity_over_relaxation_time_by_axis_1e18_per_ohm_m_s": {"a": {"900 K": 0.00046}, "c": {"900 K": 0.00046}}, "undoped_carriers_of_each_sign_per_cm3": {"900 K": 4300000000000000.0}, "fermi_level_above_the_conduction_band_bottom_eV": {"300 K": [-0.04, 0.03, 0.2, null], "600 K": [-0.14, -0.01, 0.18, 0.49], "900 K": [-0.27, -0.09, 0.14, 0.47]}, "conductivity_mass_in_electron_masses": {"300 K": [0.36, 0.37, 0.4, null], "600 K": [0.38, 0.38, 0.4, 0.5], "900 K": [0.4, 0.4, 0.42, 0.52]}, "seebeck_mass_in_electron_masses": {"300 K": [0.35, 0.36, 0.45, null], "600 K": [0.4, 0.41, 0.57, 1.2], "900 K": [0.52, 0.54, 0.68, 1.2]}, "highest_power_factor_over_relaxation_time_1e10_W_per_m_K2_s": {"300 K": 7.4, "600 K": 26, "900 K": 53}, "doping_at_that_power_factor_per_cm3": {"300 K": 3e+20, "600 K": 1e+21, "900 K": 1e+21}, "seebeck_coefficient_at_that_power_factor_microvolt_per_K": {"300 K": -58, "600 K": -68, "900 K": -100}, "with_a_coefficient_of_at_least_100_microvolt_per_K": {"highest_power_factor_over_relaxation_time_1e10_W_per_m_K2_s": {"300 K": 2.5, "600 K": 23}, "doping_at_that_power_factor_per_cm3": {"300 K": 2e+19, "600 K": 3e+20}, "seebeck_coefficient_at_that_power_factor_microvolt_per_K": {"300 K": -130, "600 K": -101}}, "gap_of_these_bands_eV": 1.48}, "structure": {"cell": {"a": 5.917, "c": 10.686}, "sites": [["Mg", "4a", 0, 0, 0], ["Si", "4b", 0, 0, 0.5], ["As", "8d", 0.2865, 0.25, 0.125]], "relaxed_in": "r²SCAN", "starting_structure": "a calculated one from the Materials Project"}, "ground_state": {"method": "r²SCAN", "program": "dft", "energy_above_hull_meV_per_atom": 0, "magnetic_order": "none"}, "notes_on_the_results": {"notes": ["The bands have a gap of 1.48 eV, against a gap of 1.52 eV without spin–orbit coupling.", "Within 0.3 eV of their bottom, the conduction bands have minima at Γ (one valley) and at a point near k = (0.17, 0, 1) (4 valleys, 0.27 eV higher). Here k is in the reciprocal axes of the conventional cell. Valleys with a barrier of under 15 meV between them count as one.", "The undoped values hang on the gap, and the coefficient above all on the assumption that electrons and holes have the same relaxation time. At 900 K they hold only for a perfect crystal, since a real one's defects can outnumber so few carriers. At 300 and 600 K the gap is too wide for the sums to give them.", "A null Seebeck coefficient at one doping is where the Fermi level would lie over 0.5 eV beyond the gap, which wasn't calculated.", "The highest power factor is sought among the dopings of 10¹⁷ to 10²¹ per cm³ that give the coefficient the carriers' own sign, and leave the Fermi level within 0.5 eV of the gap. At 600 and 900 K it is still rising at one of those limits. At 300 and 600 K its coefficient is under 100 μV/K in size, so the carriers' own conduction of heat would leave a poor thermoelectric."]}, "run_times": {"this_property": ["r²SCAN+SOC single point with band energies, 3 runs (8 atoms, 75 k-points): from 12 s (bands at 27 k-points) to 43 s (bands at 94 k-points) on 16 vCPUs, summing to 80 s.", "r²SCAN+SOC single point with band energies (8 atoms, 75 k-points, bands at 3 k-points): 23 s on 4 vCPUs (AMD EPYC).", "BoltzTraP2, band interpolation and Boltzmann transport (8 atoms, 16 bands, 192 irreducible k-points): 10 s on 4 vCPUs (Intel Xeon).", "BoltzTraP2, band interpolation and search for valleys (8 atoms, 16 bands, 192 irreducible k-points): 7 s on 4 vCPUs (Intel Xeon).", "Together these used 24 vCPU-minutes."]}}